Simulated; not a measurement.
{"material": "amorphous SiO₂/largely crystalline HfO₂ with an oxide layer of 50% Ge and 50% Ti", "family": "dipole layers between amorphous silica and largely crystalline hafnia", "design": {"dopant": "Ge", "codopant": "Ti", "share": 50}, "added_cations_1e14_per_cm2": {"Ge": 3.63, "Ti": 3.63}, "method": "Learned potentials made this structure. NEP89 quenched the two films, and PET-MAD relaxed them, and then, with every mass set to 25 u, melted the middle of the stack at 5000 K, held it at 3200 K for 4.5 ps, cooled it to 1400 K in 9 ps and then to 100 K, and relaxed it. r²SCAN at 500 eV (PAW, Γ point, dipole correction) then relaxed it for up to 12 steps, towards 0.12 eV/Å. Atoms tagged 0 stayed where the potentials put them, and those tagged 2 moved as one body. The undoped stacks' and crystalline oxides' values were calculated beforehand in the DFT code, with the same PAW files. A threshold shift is the vacuum step of a blank, which is the same stack with a layer of HfO₂, less this stack's.", "check_against_measurements": "This method missed its check: for six elements, differences between mean shifts were 0.32 V off, where 0.25 was allowed and predicting no change gives 0.44. That supports a large change's direction, and not its size. The other quantities are unchecked. No measured shift was compared for Ge. Measured with Ti alone, in other stacks: about +0.25 V for 1 nm of its oxide (Maeng et al., Applied Physics Letters 96, 082905, 2010).", "limits": "There is no silicon channel, gate metal or fixed charge, and the layer was put at the interface by hand. The potentials have no explicit long-range electrostatics. PET-MAD's energies favour large dipoles more than r²SCAN's do, so it probably exaggerates differences between layers. The slab's free faces can set its gap. The melt's height is fixed by an assumed volume for each oxide, which the added thickness mostly repeats.", "note": "This is one small glass. Its step scatters from glass to glass by 0.6 to 1.2 V, depending on the layer, so only the mean of many is a prediction. A state's shares are as the DFT code divides it among the atoms, and another division would give other shares.", "zero_of_the_shifts": "The blank only adds HfO₂ to HfO₂, which should shift nothing, yet its vacuum step lies 0.26 ± 0.05 V from that of the stack with no layer, for an unknown cause. So the zero of these shifts is unsure by about that much, and those from the blank were mostly more negative than the measured ones. This layer's mean shift is negative from the blank and positive from the stack with no layer, so the calculation doesn't show which way it moves a threshold.", "threshold_shift_of_all_cells_V": {"mean": -0.12, "standard_error": 0.07, "cells": 124, "mean_from_the_stack_with_no_layer": 0.134}, "r2SCAN": {"vacuum_step_hafnia_less_silica_eV": -1.511, "slab_gap_eV": 3.375, "highest_filled_state_shares": {"Si": 0.0, "O": 0.92, "Hf": 0.03, "Ge": 0.01, "Ti": 0.03}, "lowest_empty_state_shares": {"Si": 0.0, "O": 0.19, "Hf": 0.04, "Ge": 0.0, "Ti": 0.77}, "threshold_shift_V": -0.464, "largest_force_left_eV_per_angstrom": 0.108, "dopants": {"Ge": {"effective_coordination_number": 3.94, "oxygen_bond_angstrom": 1.74, "share_of_its_oxygens_on_Si": 0.62, "share_of_its_oxygens_on_Hf": 0.31}, "Ti": {"effective_coordination_number": 4.08, "oxygen_bond_angstrom": 1.847, "share_of_its_oxygens_on_Si": 0.25, "share_of_its_oxygens_on_Hf": 0.69}}, "Si_O_Si_bridges": 37, "oxygens_on_one_Si": 22, "O_O_bonds": 0}, "structure_from_the_learned_potentials": {"cell_angstrom": [10.5, 10.5, 29.0], "elements": "Si Si O O O Si O Si Si O O Si O O Si O O O O O O Si O O Si Si Si Si O O O Si O O O O Si O Si O O O O O Si O O O Si O O Si O Si O O Si O O O Si O Si O O O O O Si O Si O O O O Hf O Hf O Hf O O Hf O Hf Hf O O Hf O O O Hf O Hf O Hf O O O Hf O Hf O Hf Hf O Hf O O O O O O O O O O O O Hf O O O O Hf Hf O O Hf O O O Hf Hf Hf O Hf O O Hf O O O O O Ge Ge O O O O O O O Ge Ti O O Ti Ti O O Ge O O Ti O", "tags": "011011000100011110110110101111011001110111111100100100111010000011000100212111112222122221121212211111221112212111212121221212121222212221112211111111111111111111111111", "positions_angstrom": [[5.265, 9.789, 6.2], [7.514, 5.768, 9.221], [7.9, 8.084, 11.982], [4.364, 3.748, 6.604], [8.532, 5.133, 10.307], [10.314, 5.12, 12.725], [2.082, 4.79, 7.255], [4.171, 7.804, 8.213], [0.012, 1.104, 6.926], [2.554, 3.002, 12.157], [4.382, 6.175, 7.932], [0.307, 8.926, 5.935], [2.952, 1.602, 7.41], [7.593, 0.268, 11.236], [9.384, 7.891, 11.4], [8.664, 2.078, 12.679], [6.159, 5.036, 12.412], [5.263, 8.869, 7.577], [9.082, 2.457, 10.123], [0.263, 2.416, 14.494], [6.665, 4.502, 8.725], [4.138, 8.228, 11.335], [1.757, 2.933, 9.132], [0.81, 10.486, 6.038], [9.228, 2.786, 14.027], [8.231, 9.89, 6.172], [1.932, 8.34, 15.27], [5.402, 5.658, 11.13], [5.506, 1.996, 14.08], [2.696, 8.673, 11.878], [0.596, 0.721, 8.425], [9.177, 3.256, 19.29], [9.182, 4.395, 13.68], [3.448, 6.298, 5.564], [4.139, 8.991, 5.274], [1.999, 9.45, 16.466], [2.698, 1.499, 11.6], [6.659, 2.66, 10.81], [2.056, 1.378, 8.743], [0.828, 7.168, 15.538], [9.364, 8.001, 9.778], [9.977, 6.59, 12.149], [6.384, 6.543, 10.131], [5.746, 2.331, 16.846], [9.673, 3.992, 10.124], [1.345, 0.753, 12.114], [1.498, 8.148, 5.144], [10.365, 4.466, 8.731], [8.006, 1.848, 11.225], [6.758, 9.815, 5.513], [2.825, 8.132, 7.355], [5.858, 3.421, 9.63], [8.307, 6.558, 8.024], [2.994, 7.885, 5.747], [4.025, 8.233, 9.729], [2.864, 0.923, 10.059], [4.22, 1.025, 13.928], [8.932, 0.849, 6.563], [10.291, 9.141, 11.845], [9.318, 9.075, 5.246], [3.603, 5.219, 6.824], [0.397, 2.699, 6.816], [4.455, 2.186, 7.211], [5.073, 0.924, 6.374], [4.753, 4.383, 10.345], [0.082, 4.158, 11.437], [5.297, 2.321, 8.61], [10.45, 8.149, 7.353], [1.056, 3.74, 7.925], [4.288, 6.658, 11.745], [9.045, 8.014, 8.183], [8.076, 9.159, 7.605], [2.128, 5.782, 23.796], [1.371, 9.389, 14.157], [9.123, 5.782, 23.793], [1.138, 0.93, 15.984], [5.37, 9.088, 11.918], [3.635, 6.029, 19.628], [8.821, 8.193, 16.509], [5.384, 8.674, 18.518], [9.116, 2.972, 23.852], [2.122, 0.531, 23.802], [0.374, 1.823, 23.43], [0.378, 0.57, 21.847], [7.465, 0.908, 19.682], [9.13, 9.661, 22.333], [9.128, 0.533, 23.804], [0.374, 3.296, 22.044], [3.875, 7.071, 23.428], [3.89, 10.161, 18.311], [7.291, 7.962, 18.677], [5.625, 8.221, 23.856], [7.214, 6.191, 19.748], [5.621, 0.531, 23.789], [0.409, 6.098, 19.59], [7.383, 0.564, 21.846], [2.126, 4.409, 22.325], [9.065, 4.644, 20.128], [3.686, 7.604, 18.128], [2.101, 10.118, 20.209], [8.073, 9.931, 15.94], [5.367, 7.145, 19.924], [9.121, 4.407, 22.327], [7.361, 5.818, 21.846], [2.219, 3.543, 14.03], [4.0, 0.908, 19.831], [6.507, 4.48, 15.178], [5.618, 4.411, 22.329], [2.128, 2.974, 23.853], [0.801, 0.384, 18.051], [2.125, 8.224, 23.854], [9.083, 9.917, 20.163], [3.911, 4.374, 18.308], [5.661, 1.974, 19.629], [7.38, 8.542, 22.044], [7.847, 10.401, 17.971], [5.621, 5.779, 23.807], [9.633, 5.757, 17.773], [3.863, 0.562, 21.841], [9.225, 1.932, 20.289], [5.626, 9.653, 22.325], [5.618, 2.972, 23.853], [9.155, 7.229, 20.034], [3.876, 8.538, 22.036], [5.706, 4.643, 20.25], [3.87, 1.822, 23.422], [5.846, 3.682, 18.374], [3.872, 3.286, 22.028], [5.756, 9.977, 20.126], [7.375, 7.071, 23.43], [0.378, 8.542, 22.034], [0.38, 5.819, 21.841], [7.368, 3.292, 22.034], [0.691, 1.233, 19.799], [0.378, 7.075, 23.424], [2.127, 9.66, 22.327], [3.88, 5.815, 21.845], [2.144, 8.949, 18.513], [3.842, 4.588, 14.356], [6.858, 5.296, 18.051], [7.371, 1.825, 23.425], [9.13, 8.222, 23.856], [2.007, 7.344, 19.941], [7.839, 2.778, 18.535], [1.607, 5.486, 17.96], [2.473, 2.174, 19.516], [1.331, 9.565, 12.428], [10.136, 7.037, 16.774], [4.469, 10.059, 14.483], [2.835, 1.537, 14.642], [9.826, 0.197, 15.711], [2.019, 4.718, 20.229], [1.144, 5.122, 13.608], [1.848, 2.788, 16.665], [0.182, 3.093, 18.728], [6.449, 2.754, 15.342], [2.075, 3.774, 18.182], [5.891, 7.135, 14.273], [7.199, 9.783, 14.091], [5.041, 8.476, 15.067], [5.449, 5.375, 14.043], [8.147, 2.273, 15.185], [4.013, 0.902, 12.325], [7.017, 9.526, 12.35], [5.974, 8.934, 16.564], [0.253, 8.057, 18.221], [8.946, 8.658, 18.852], [3.372, 7.668, 15.095]]}, "structure_after_r2SCAN": {"cell_angstrom": [10.5, 10.5, 29.0], "elements": "Si Si O O O Si O Si Si O O Si O O Si O O O O O O Si O O Si Si Si Si O O O Si O O O O Si O Si O O O O O Si O O O Si O O Si O Si O O Si O O O Si O Si O O O O O Si O Si O O O O Hf O Hf O Hf O O Hf O Hf Hf O O Hf O O O Hf O Hf O Hf O O O Hf O Hf O Hf Hf O Hf O O O O O O O O O O O O Hf O O O O Hf Hf O O Hf O O O Hf Hf Hf O Hf O O Hf O O O O O Ge Ge O O O O O O O Ge Ti O O Ti Ti O O Ge O O Ti O", "tags": "011011000100011110110110101111011001110111111100100100111010000011000100212111112222122221121212211111221112212111212121221212121222212221112211111111111111111111111111", "positions_angstrom": [[5.265, 9.789, 6.2], [7.511, 5.774, 9.213], [7.922, 8.209, 12.02], [4.364, 3.748, 6.604], [8.528, 5.169, 10.31], [10.324, 5.266, 12.702], [2.082, 4.79, 7.255], [4.171, 7.804, 8.213], [0.012, 1.104, 6.926], [2.574, 3.186, 12.224], [4.382, 6.175, 7.932], [0.307, 8.926, 5.935], [2.952, 1.602, 7.41], [7.658, 0.353, 11.211], [9.39, 8.024, 11.391], [8.638, 2.217, 12.697], [6.215, 5.18, 12.406], [5.263, 8.869, 7.577], [9.115, 2.519, 10.145], [0.249, 2.685, 14.481], [6.665, 4.502, 8.725], [4.163, 8.339, 11.322], [1.754, 2.938, 9.126], [0.81, 10.486, 6.038], [9.21, 2.98, 14.003], [8.231, 9.89, 6.172], [1.965, 8.724, 15.266], [5.419, 5.733, 11.115], [5.498, 2.25, 14.13], [2.715, 8.795, 11.846], [0.596, 0.721, 8.425], [9.306, 3.982, 19.166], [9.154, 4.574, 13.637], [3.448, 6.298, 5.564], [4.139, 8.991, 5.274], [2.054, 9.901, 16.406], [2.702, 1.701, 11.596], [6.661, 2.713, 10.817], [2.056, 1.378, 8.743], [0.773, 7.634, 15.496], [9.344, 8.073, 9.773], [9.99, 6.713, 12.096], [6.386, 6.59, 10.089], [5.735, 2.859, 16.89], [9.691, 4.053, 10.143], [1.335, 0.943, 12.054], [1.498, 8.148, 5.144], [10.365, 4.466, 8.731], [8.025, 1.932, 11.227], [6.758, 9.815, 5.513], [2.825, 8.132, 7.355], [5.844, 3.442, 9.633], [8.307, 6.558, 8.024], [2.994, 7.885, 5.747], [4.015, 8.253, 9.72], [2.891, 1.014, 10.078], [4.23, 1.259, 13.928], [8.932, 0.849, 6.563], [10.322, 9.266, 11.814], [9.318, 9.075, 5.246], [3.603, 5.219, 6.824], [0.397, 2.699, 6.816], [4.455, 2.186, 7.211], [5.073, 0.924, 6.374], [4.764, 4.433, 10.368], [0.106, 4.262, 11.446], [5.297, 2.321, 8.61], [10.45, 8.149, 7.353], [1.056, 3.74, 7.925], [4.35, 6.771, 11.767], [9.045, 8.014, 8.183], [8.076, 9.159, 7.605], [2.262, 6.542, 23.718], [1.49, 9.691, 14.071], [9.258, 6.542, 23.714], [1.16, 1.361, 15.927], [5.39, 9.238, 11.854], [3.809, 6.701, 19.553], [8.832, 8.762, 16.593], [5.517, 9.377, 18.489], [9.251, 3.732, 23.774], [2.257, 1.291, 23.724], [0.509, 2.583, 23.352], [0.513, 1.33, 21.768], [7.565, 1.639, 19.573], [9.264, 10.421, 22.254], [9.263, 1.293, 23.725], [0.508, 4.056, 21.965], [4.01, 7.832, 23.35], [3.994, 10.824, 18.249], [7.425, 8.713, 18.749], [5.76, 8.982, 23.777], [7.348, 6.893, 19.658], [5.755, 1.291, 23.71], [0.558, 6.774, 19.549], [7.518, 1.324, 21.767], [2.261, 5.169, 22.246], [9.206, 5.332, 20.072], [3.844, 8.258, 18.062], [2.215, 10.836, 20.133], [8.085, 10.468, 15.869], [5.499, 7.872, 19.894], [9.255, 5.167, 22.248], [7.496, 6.578, 21.768], [2.282, 3.853, 14.105], [4.119, 1.628, 19.735], [6.583, 4.802, 15.16], [5.753, 5.171, 22.25], [2.262, 3.734, 23.774], [0.903, 1.002, 17.968], [2.26, 8.984, 23.776], [9.248, 10.675, 20.063], [4.01, 5.063, 18.19], [5.768, 2.726, 19.576], [7.514, 9.302, 21.965], [7.873, 11.11, 17.872], [5.755, 6.54, 23.728], [9.665, 6.363, 17.844], [3.998, 1.322, 21.762], [9.343, 2.66, 20.165], [5.761, 10.413, 22.247], [5.752, 3.732, 23.774], [9.319, 7.94, 20.02], [4.011, 9.298, 21.957], [5.806, 5.375, 20.142], [4.005, 2.582, 23.344], [5.942, 4.397, 18.26], [4.007, 4.046, 21.949], [5.874, 10.737, 20.06], [7.509, 7.831, 23.352], [0.513, 9.302, 21.955], [0.514, 6.579, 21.763], [7.502, 4.052, 21.955], [0.791, 1.918, 19.698], [0.513, 7.835, 23.346], [2.262, 10.42, 22.248], [4.014, 6.575, 21.766], [2.282, 9.584, 18.465], [3.925, 4.9, 14.336], [6.892, 6.063, 17.943], [7.506, 2.585, 23.346], [9.265, 8.982, 23.777], [2.162, 8.031, 19.869], [7.945, 3.535, 18.426], [1.667, 6.126, 17.843], [2.581, 2.859, 19.343], [1.367, 9.749, 12.347], [10.143, 7.611, 16.786], [4.515, 10.288, 14.464], [2.864, 1.791, 14.659], [9.923, 0.514, 15.651], [2.169, 5.44, 20.151], [1.14, 5.344, 13.608], [1.958, 3.454, 16.402], [0.31, 3.774, 18.598], [6.429, 3.083, 15.342], [2.175, 4.434, 17.97], [5.896, 7.458, 14.283], [7.27, 10.072, 14.035], [5.052, 8.75, 15.17], [5.516, 5.686, 13.998], [8.106, 2.465, 15.183], [4.018, 1.104, 12.336], [7.032, 9.658, 12.342], [6.09, 9.419, 16.538], [0.378, 8.653, 18.158], [9.108, 9.336, 18.833], [3.375, 7.966, 15.208]]}, "run_times": ["melt and quench of 2 cells with the learned potential PET-MAD, 64 runs (168 atoms): 2,103 to 5,665 s each on 4 vCPUs (AMD EPYC, Intel Xeon).", "r²SCAN relaxation, 126 runs (168 atoms): 106 to 608 s each on 16 vCPUs (AMD EPYC, Intel Xeon).", "HSE06 single point, 4 runs (168 atoms): 455 to 755 s each on 16 vCPUs (AMD EPYC)."]}